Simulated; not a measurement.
{"formula": "La2Ir5Cu5", "space_group": "Pmmm", "property": "optical response and colour of a metal", "method": {"name": "r²SCAN", "program": "dft", "known_error": "In our tests on 21 metals, its reflectance near 633 nm missed the measured one by 4 percentage points in the median, but by 19 to 28 in copper, TiN and AuAl₂, and in an earlier test by 38 in VN."}, "notes": ["The spectrum is that of independent particles, without local fields or spin–orbit coupling. The free electrons' damping isn't calculated, but taken as 0.1 eV. The transitions between bands are smeared by 0.1 eV, and their lifetimes, which would smooth peaks and dips, are left out.", "A reflectance is a flat surface's at normal incidence, and the colour is that of its mirror reflection in daylight. They and ε are means over polarisations. The film is free-standing and has that mean ε, and the sunlight is AM1.5G. The sphere is far smaller than the wavelength, and a value for a range is a mean over photon energy.", "r²SCAN puts the filled d bands of Cu too high, so any transitions from them begin too low, in a true metal by some tenths of an eV. r²SCAN misplaces the f levels of La, so the transitions from or to them are unreliable.", "The lowest plasmon is taken as the first energy at which ε₁ rises through zero with an ε₂ under 2, or under 5 if that zero is sharp. The strongest peak of energy loss can lie far higher. Over 8 eV ε₁ often grazes zero, so the plasmon can be many eV wide, and another zero could have counted. Its energy hasn't been tested against measurement."], "structure": {"cell": {"a": 4.072, "b": 5.355, "c": 9.037}, "sites": [["La", "1a", 0, 0, 0], ["La", "1g", 0, 0.5, 0.5], ["Ir", "1d", 0.5, 0, 0.5], ["Ir", "4v", 0.5, 0.2538, 0.2478], ["Cu", "1f", 0.5, 0.5, 0], ["Cu", "2q", 0, 0, 0.332], ["Cu", "2r", 0, 0.5, 0.1657]], "relaxed_in": "r²SCAN", "starting_structure": "a calculated one from the Alexandria database"}, "values": {"unscreened_plasma_energy_of_free_electrons_eV": 3.56, "least_unscreened_plasma_energy_over_polarisations_eV": 2.46, "polarisation_of_plasmon_and_onset": "along b", "lowest_plasmon_eV": 13.58, "interband_onset_eV": null, "reflectance_percent": {"450 nm": 54, "550 nm": 61, "633 nm": 64, "650 nm": 64}, "permittivity_at_633_nm": {"ε1": -7.2, "ε2": 24}, "interband_ε2": {"0.5 eV": 85, "0.75 eV": 55, "1 eV": 40, "1.25 eV": 43, "1.5 eV": 39, "2 eV": 23, "3 eV": 13, "5 eV": 7.4}, "plasmonic_quality_−ε1/ε2_at_633_nm": 0.3, "colour_CIELAB": {"L*": 82, "a*": 0, "b*": 6, "C*": 6}, "sunlight_absorbed_by_an_opaque_piece_percent": 36, "daylight_through_a_10_nm_film_percent": 21, "width_of_hyperbolic_range_eV": 0.0, "absorption_of_a_small_sphere_in_water_um2_per_um3": {"400 to 700 nm": 15, "700 to 1350 nm": 3.7}, "mean_interband_ε2_from_800_to_2500_nm": 49}, "ground_state": {"method": "r²SCAN", "program": "dft", "energy_above_hull_meV_per_atom": 19, "magnetic_order": "none"}, "notes_on_the_results": {"notes": ["The free electrons' plasma energy is 3.56 eV (3.8 along a, 4.2 along b and 2.5 along c). The plasmon is given for light polarised along b, where the crystal conducts best. That polarisation's ε₁ first rises through zero at 1.17 eV, but with an ε₂ of 45 that is too damped to count as a plasmon. The lowest zero that is sharp, or has little loss, is the plasmon at 13.58 eV.", "For light polarised along b, the ε₂ of the transitions between bands is already over 1 at 0.3 eV, the lowest energy that is looked at, so no onset is given. A clear window, in which it stays under 1 just above the plasmon, is looked for only where the plasmon lies under 5 eV.", "At 633 nm, depending on the polarisation, it reflects 64% along a, 68% along b and 60% along c, a contrast of 8 points.", "The absorption of a small sphere of it in water has no strong, clear peak between 0.5 and 5 eV, but rises to 71 μm² per μm³ by 5 eV. The sphere's plasmon needs ε₁ near −3.5 and a small ε₂.", "From 0.77 eV to 1.17 eV, ε₁ is negative for one polarisation and positive for another, and that is the widest of several such stretches. But to count as hyperbolic it has to be larger in size than ε₂ in both, and no such range is 0.05 eV wide. Within that stretch it comes nearest at 0.99 eV, where ε is −6.7 + 38i along a, −7.0 + 45i along b and 7.2 + 42i along c."]}, "run_times": {"this_property": ["r²SCAN single point with independent-particle optics (12 atoms, 288 k-points, 144-point k-mesh for the optics, 211 bands, k·p interpolation between the k-points): 4.3 min on 4 vCPUs (AMD EPYC)."]}}